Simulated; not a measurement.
{"step": "CH2NHC* → CHNHC* + H*", "face": "CoSi₂(110)", "about": "Part of a network of reactions for the thermal atomic layer deposition of CoSi2 on itself. The slab was cut from the crystal at rev-vdW-DF2's lattice (a = 5.349 Å), and is 7.6 Å thick, with its lowest 60% of atoms held and Co and Si outermost. In rev-vdW-DF2 its surface energy is 16% above that of the lowest face that was tried, (111), at chemical potentials midway between those of the film's equilibria with its two neighbouring solids. In rev-vdW-DF2's tests of this slab with Cl, CO and an adatom, a finer k-mesh than the energies' moved an energy of adsorption by up to 0.03 eV (1.8%), a wider cell (where the site was the same) by 0.02 eV (1.3%), and more held layers by 0.03 eV (1.8%), where the percentages are of those energies' mean size.", "method": "Plane-wave PAW DFT in our DFT code. rev-vdW-DF2 made the structures and vibrations, from starts that learned potentials proposed, and r²SCAN+rVV10, optB88-vdW and RPBE are single points on those structures. optB88-vdW is close kin to rev-vdW-DF2, so their agreement shows little, and RPBE has no dispersion, so it binds large fragments too weakly. A star marks what is adsorbed. Each fragment is alone in its cell on a clean face, where a film that grows is crowded and rough. Energies are electronic, with no zero-point energy unless they say so. The slab is Co30Si60, with its lowest 54 atoms held, in a cell of 1.21 nm² by 22.5 Å, with a dipole correction. Its k-mesh is 2×2 shifted for structures and 3×3 shifted for energies, which are extrapolated from a Gaussian smearing of 0.2 eV. Each energy had a search for lower electronic states. rev-vdW-DF2's also tested for a magnet, and the other methods have spin only where it found one. Wavenumbers are with the slab held still, so by the reduced mass the stretch of a bond to one of its atoms is too low, by up to about half where that atom is much the lighter. Reactants and products are each at their lowest found, and apart, from runs that aren't among those timed here. Atoms count as bonded within 1.22 times the sum of their covalent radii plus 0.1 Å, and hollows of different stacking aren't told apart.", "search": "The learned potential PET-MAD began 18 scans and 40 guesses with the bonds half made, and refined the lowest, which it also tried at 24 other places. Another learned potential climbed from 32 copies of the lowest tops. DFT tried 2 of the lowest paths, and a lower one may exist. Moves between sites and conformers are taken to be faster than the step. One calculator jumped between all these structures, which is the likely cause of any warning on its trajectory's energy.", "known_errors": ["Against 15 barriers of small molecules on Ru, Rh, Ir and NiAl, derived from measurements (three are those of functionals that match molecular beams, one of them RPBE), the mean absolute error was 0.41 eV (46% of the mean size) in rev-vdW-DF2, 0.50 (55%) in r²SCAN+rVV10, 0.35 (39%) in optB88-vdW and 0.16 (18%) in RPBE. On average rev-vdW-DF2 put the 7 from the gas 0.56 eV (77%) too low, the 5 splittings on the surface 0.29 eV (31%) too low and the 3 recombinations 0.28 eV (22%) too high. In rev-vdW-DF2, 29 differences between them of over 0.2 eV (0.87 on average) were 58% off, and 86% had the right sign. So rev-vdW-DF2 missed our pass mark (0.2 eV and 25%, with differences under 50% off and 85% right in sign). RPBE met it. Trends between faces are barely tested. No measured case had a halogen, a precursor or a large ligand, or was on Mo or a silicide.", "A random 162 steps were searched again on PET-MAD alone, about three times as hard and from another seed. In rev-vdW-DF2 its top was over 0.1 eV lower (about 14% of a typical barrier) in 24, and that much higher in 11. Only 10 of the lower ones were converged saddles that lead to the products, and those were at most 0.5 eV lower.", "As a test of the program alone, VASP made r²SCAN+rVV10 single points on the same structures for 1099 steps of smaller fragments without spin. Its barriers differed from our DFT code's by a mean 0.004 eV (0.6% of their mean size), and by at most 0.03."], "outcome": "The top is a saddle that was converged on DFT's forces, with a negative curvature along its mode. DFT relaxations from its two sides gave the structures before and after it. Those could stop at 0.05 eV/Å, so either may be a shelf and no true minimum.", "top_above_the_reactants_eV": {"rev-vdW-DF2": 0.53, "r²SCAN+rVV10": 0.46, "optB88-vdW": 0.63, "RPBE": 0.71, "range": "0.25 eV, 43% of their mean size (0.17 eV without RPBE)"}, "reaction_energy_eV": {"rev-vdW-DF2": 0.04, "r²SCAN+rVV10": -0.1, "optB88-vdW": 0.13, "RPBE": 0.2, "range": "0.30 eV, 255% of their mean size (0.23 eV without RPBE)", "signs": "differ"}, "rates": {"about": "By transition-state theory, at kT/h over the highest in free energy of the top and the two sides, with no tunnelling, diffusion or count of equivalent paths. Where two fragments meet, a constant is per site, and is to be multiplied by both coverages. The adsorbate's atoms vibrate harmonically on a rigid slab, with imaginary modes and those under 50 cm⁻¹ raised to that, which understates the entropy of what is loosely bound.", "°C": [200, 300, 400], "forward": {"rev-vdW-DF2_zero_point_change_to_the_top_eV": -0.16, "rev-vdW-DF2_prefactor_over_the_top_at_300_°C_per_s": "5.9e+12", "log10_rate_constant_per_s": {"rev-vdW-DF2": [8.8, 9.5, 10.1], "r²SCAN+rVV10": [9.5, 10.1, 10.6], "optB88-vdW": [7.7, 8.7, 9.3], "RPBE": [6.8, 7.9, 8.7], "range": [2.7, 2.2, 1.9], "range_without_RPBE": [1.8, 1.4, 1.3]}}, "backward": {"rev-vdW-DF2_zero_point_change_to_the_top_eV": -0.02, "rev-vdW-DF2_prefactor_over_the_top_at_300_°C_per_s": "1.2e+13", "log10_rate_constant_per_s": {"rev-vdW-DF2": [8.1, 9.0, 9.6], "r²SCAN+rVV10": [7.3, 8.3, 9.1], "optB88-vdW": [7.9, 8.9, 9.6], "RPBE": [7.8, 8.8, 9.4], "range": [0.8, 0.7, 0.5], "range_without_RPBE": [0.8, 0.7, 0.5]}}}, "in_rev-vdW-DF2": {"apart": {"CH2NHC*": "C to 1 Co and 1 Si; C to 1 Si", "CHNHC*": "C to 1 Co and 1 Si; C to 2 Si", "H*": "H to 1 Co and 1 Si"}, "along_the_path": {"before": {"eV_against_the_top_on_the_structures_mesh": -0.4, "parting_C4–H6_Å": 1.15, "bonded": "C to 2 Si; C to 1 Co and 1 Si; H to 1 Co"}, "top": {"eV_against_the_top_on_the_structures_mesh": 0.0, "parting_C4–H6_Å": 1.72, "bonded": "C to 2 Si; C to 1 Co and 1 Si; H to 1 Co"}, "after": {"eV_against_the_top_on_the_structures_mesh": -0.33, "parting_C4–H6_Å": 2.8, "bonded": "C to 2 Si; C to 1 Co and 1 Si; H to 1 Co and 1 Si"}}, "at_the_top": {"bonds_to_the_slab_Å": {"C1–Si(s)": [1.86, 1.9], "C4–Si(s)": [1.92], "C4–Co(s)": [2.04], "H6–Co(s)": [1.5]}, "own_bonds_Å": {"C1–N2": 1.33, "N2–H3": 1.03, "N2–C4": 1.45, "C4–H5": 1.1}, "bader_charge_e": -1.86, "bader_charges_e": {"C1": -0.72, "N2": -1.11, "H3": 0.38, "C4": -0.41, "H5": 0.06, "H6": -0.06}, "work_function_eV": {"clean": 5.09, "with_it": 4.69}, "d_band_centre_of_the_bonded_atoms_when_clean_eV": -1.17, "largest_move_of_a_slab_atom_Å": 0.22, "wavenumbers_cm-1": "710i 228 288 366 381 456 532 601 648 802 891 983 1185 1312 1418 1918 2998 3238", "structure_Å": "C1 0.00 0.00 0.94; N2 -0.53 1.05 1.57; H3 0.11 1.76 1.95; C4 -1.92 1.45 1.44; H5 -2.32 1.80 2.40; H6 -2.86 0.02 1.56; Si(s) -1.15 -1.02 -0.11; Si(s) 1.66 0.06 0.01; Co(s) -2.99 0.36 0.10; Si(s) -2.33 2.65 0.00"}}, "run_times": ["a search for a fragment's poses with the learned potential PET-MAD (96 atoms): 794 s on 16 vCPUs (Intel Xeon).", "a search for a step's saddles with the learned potential PET-MAD (96 atoms): 1,457 s on 16 vCPUs (AMD EPYC).", "rev-vdW-DF2 search for a saddle and its ends in our DFT code, with the learned potential PET-MAD choosing the steps (96 atoms): 629 s on 16 vCPUs (Intel Xeon).", "rev-vdW-DF2 relaxation of a slab in our DFT code (90 atoms): 25 s on 16 vCPUs (AMD EPYC).", "rev-vdW-DF2 single point on a slab in our DFT code, with a search for lower electronic states, 3 runs (90 to 96 atoms): 28 to 266 s each on 16 vCPUs (AMD EPYC).", "r²SCAN+rVV10 single point on a slab in our DFT code, with a search for lower electronic states, 2 runs (90 to 96 atoms): 234 to 254 s each on 16 vCPUs (Intel Xeon).", "optB88-vdW single point on a slab in our DFT code, with a search for lower electronic states, 2 runs (90 to 96 atoms): 43 to 46 s each on 16 vCPUs (AMD EPYC, Intel Xeon).", "RPBE single point on a slab in our DFT code, with a search for lower electronic states, 2 runs (90 to 96 atoms): 49 to 50 s each on 16 vCPUs (Intel Xeon).", "searches for saddles and their ends with a learned potential, and not DFT (96 atoms): 19 s on one shared H100.", "rev-vdW-DF2 force constants of an adsorbate by finite differences in our DFT code (96 atoms): 912 s on 16 vCPUs (Intel Xeon)."]}